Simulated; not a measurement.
{"formula": "Ba6TeSe3S2", "space_group": "C2/m", "property": "lattice thermal conductivity", "of": {"temperature_K": 300}, "method": {"name": "the phonons' Boltzmann equation with three-phonon, four-phonon and isotope scattering, and wave-like tunnelling between branches, on forces from r²SCAN+rVV10", "program": "The DFT code, phono3py 4.13 and FourPhonon 1.3, with our own scripts for the force constants", "known_error": "In our test of r²SCAN near 300 K on 44 crystals that are bonded in three dimensions, it lay typically 13% above single crystals' measured values and 50% above polycrystals', and one in ten was off by a factor of 2."}, "notes": ["Te and Se are ordered here on sites with like surroundings, over which a real sample may mix them at random. The conductivity is the ordered model's. Scattering by disorder is left out, so the disordered alloy's may be several times lower, above all where it mixes unlike masses.", "The conductivity is a mean over directions, for the perfect lattice as it is at 0 K, whether or not that survives to this temperature.", "The force constants were fitted to the forces in 118 randomly displaced supercells, with Born charges found by perturbation theory with r²SCAN.", "The strongest bonds set the cubic forces' share, which says little of a loosely held atom.", "The carriers' medians are weighted by the heat that each mode carries, and that of the free path needn't be the product of the other two. These medians follow whichever modes still carry the heat, so more scattering can raise them.", "Branches are counted from the lowest at each wavevector.", "The phonons' mesh has 630 wavevectors, and a listed mode's share of the heat is that of all its equivalent wavevectors together. The modes nearest Γ also stand for the longer waves that the mesh misses, so their shares, and those of the lowest frequencies, depend on the mesh.", "Tunnelling between branches is in the conductivity, and is left out of the shares of the heat and of the medians.", "An element's sites are numbered in the order in which the structure lists them.", "Wavevectors q are in the reciprocal axes of the conventional cell.", "The values leave out spin–orbit coupling.", "The remaining notes are on the crystal's structure and ground state.", "The gap in r²SCAN+rVV10 is typically 20 to 30% too narrow, by our tests.", "With spin–orbit coupling a gap in r²SCAN+rVV10 is usually too narrow, so it needn't be nearer the real one than the gap without."], "values": {"conductivity_W_per_m_K": 3.2, "conductivity_by_axis_W_per_m_K": {"a": 3.0, "b": 3.4, "c": 3.1}, "principal_conductivities_W_per_m_K": [3.0, 3.1, 3.4], "isotopically_pure_conductivity_W_per_m_K": 3.2, "conductivity_in_100_nm_grains_W_per_m_K": 2.1, "conductivity_by_axis_within_one_100_nm_grain_W_per_m_K": {"a": 1.8, "b": 2.3, "c": 2.1}, "frequency_below_which_heat_is_carried_in_100_nm_grains_cm-1": {"50%": 48, "90%": 90}, "percent_of_heat_by_the_lowest_three_branches_in_100_nm_grains": 55, "lattice_thermal_diffusivity_mm2_per_s": 2.8, "isochoric_heat_capacity_MJ_per_m3_K": 1.12, "heat_carriers": {"median_free_path_nm": 38, "median_speed_km_per_s": 1.8, "median_lifetime_ps": 18, "percent_of_heat_capacity_that_carries_half_the_heat": 1.8}, "frequency_below_which_heat_is_carried_cm-1": {"50%": 37, "90%": 82}, "percent_of_heat_by_frequency_cm-1": {"0 to 10": 3, "10 to 20": 21, "20 to 30": 15, "30 to 40": 15, "40 to 50": 14, "50 to 60": 12, "60 to 70": 5, "70 to 80": 4, "80 to 90": 4, "90 to 100": 3, "over 100": 4}, "percent_of_heat_by_branch": {"1": 35, "2": 18, "3": 15, "4": 6, "5": 4, "6": 2, "7 to 36": 20}, "modes_that_carry_the_most_heat": [{"branch": 1, "at": "q = (0, 1/15, 1/7)", "equivalent_wavevectors": 4, "frequency_cm-1": 13, "speed_km_per_s": 1.8, "lifetime_ps": 320, "percent_of_heat": 3.0}, {"branch": 1, "at": "q = (0, 1/15, 0)", "equivalent_wavevectors": 2, "frequency_cm-1": 8, "speed_km_per_s": 1.8, "lifetime_ps": 580, "percent_of_heat": 3.0}, {"branch": 2, "at": "q = (1/3, 0, 0)", "equivalent_wavevectors": 2, "frequency_cm-1": 10, "speed_km_per_s": 1.8, "lifetime_ps": 440, "percent_of_heat": 2.8}, {"branch": 1, "at": "q = (1/3, 1/15, −1/7)", "equivalent_wavevectors": 4, "frequency_cm-1": 15, "speed_km_per_s": 1.8, "lifetime_ps": 250, "percent_of_heat": 2.5}, {"branch": 1, "at": "q = (1/3, 0, 0)", "equivalent_wavevectors": 2, "frequency_cm-1": 10, "speed_km_per_s": 1.8, "lifetime_ps": 380, "percent_of_heat": 2.4}, {"branch": 1, "at": "q = (1/3, 1/15, 1/7)", "equivalent_wavevectors": 4, "frequency_cm-1": 18, "speed_km_per_s": 1.8, "lifetime_ps": 180, "percent_of_heat": 1.6}, {"branch": 2, "at": "q = (0, 1/15, 1/7)", "equivalent_wavevectors": 4, "frequency_cm-1": 13, "speed_km_per_s": 2.2, "lifetime_ps": 94, "percent_of_heat": 1.4}, {"branch": 3, "at": "q = (1/3, 0, −1/7)", "equivalent_wavevectors": 2, "frequency_cm-1": 24, "speed_km_per_s": 3.6, "lifetime_ps": 48, "percent_of_heat": 1.2}], "heat_capacity_weighted_anharmonic_linewidth_percent_of_frequency": 2.0, "cubic_forces_at_classical_thermal_displacements_percent_of_harmonic": 19, "four_phonon_percent_of_heat_carrying_phonons_scattering": 8, "tunnelling_percent_of_conductivity": 6}, "structure": {"cell": {"a": 20.36, "b": 4.671, "c": 9.36, "beta": 103.25}, "sites": [["Ba", "4i", 0.1692, 0, 0.5786], ["Ba", "4i", 0.1714, 0, 0.0923], ["Ba", "4i", 0.4971, 0, 0.7367], ["Te", "2a", 0, 0, 0], ["Se", "2c", 0, 0, 0.5], ["Se", "4i", 0.3349, 0, 0.169], ["S", "4i", 0.3315, 0, 0.6632]], "relaxed_in": "r²SCAN+rVV10", "starting_structure": "a calculated one from the Alexandria database"}, "ground_state": {"method": "r²SCAN+rVV10", "program": "dft", "energy_above_hull_meV_per_atom": 25, "magnetic_order": "none"}, "notes_on_the_results": {"notes": ["The direction of the lowest principal value lies 33° from a.", "The conductivity would be 10% higher without four-phonon scattering, and unchanged in the relaxation-time approximation.", "Our own correction for the longest sound waves, which phono3py's mesh samples poorly, gives 10% of the conductivity.", "The grains' walls are taken to scatter every phonon. The conductivity in grains includes 0.19 W/(m K) of tunnelling, which was calculated again with the walls' scattering added to the modes' widths. The values by axis within one grain include tunnelling.", "Tunnelling isn't calculated again for the mean values without four-phonon scattering and with one isotope of each element, but is held at 0.19 W/(m K).", "By the fitted force constants, the lowest optical mode at Γ is 44 cm⁻¹, moving the atoms mostly along b, with 63% of its kinetic energy on Ba (31% on Ba3 and 23% on Ba2), 21% on Te and 15% on Se; and the lowest mode of the waves that double the cell, at the zone-boundary point q = (1, 0, 0), is 28 cm⁻¹, moving the atoms mostly along b, with 58% of its kinetic energy on Ba (45% on Ba3), 23% on Te and 17% on Se (13% on Se1). Under 40 cm⁻¹ the fit can be off by tens of cm⁻¹, and can hide a weak instability. A mode can be low because its atoms are heavy, so these shares needn't show which atom is held most loosely.", "A separate calculation of its harmonic spectrum, by frozen waves, found no imaginary mode at its own wavevectors."]}, "run_times": {"this_property": ["Drawing of randomly displaced supercells: 1 s on 4 vCPUs (Intel Xeon).", "r²SCAN+rVV10 single point, 122 runs: from 9 s (36 atoms, 2×2×2 k-mesh) to 33 s (60 atoms, 8 k-points) on 16 vCPUs (AMD EPYC), summing to 35 min.", "r²SCAN DFPT permittivity and Born charges with their ground state (12 atoms, 36 k-points, further k-points of its own for the field's response): 44 s on 16 vCPUs (AMD EPYC).", "phono3py and FourPhonon, phonon Boltzmann transport with three-phonon scattering and randomly sampled four-phonon processes, after a fit of force constants to given forces (12 atoms, 630 three-phonon q-points): 5.8 min on 16 vCPUs (AMD EPYC).", "Together these used 11 vCPU-hours."]}}